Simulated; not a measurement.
{"kind": "a ferroelectric domain wall in a random alloy", "material": "Al₀.₈₃₃Ca₀.₀₈₃Si₀.₀₈₃N", "phase": "wurtzite (P6₃mc), whose non-polar parent has flat hexagonal layers. That phase is assumed, and needn't be the stable one, nor switch in practice", "condition": "on its own relaxed lattice", "wall": "180° wall on (10-10), the zigzag inversion boundary IDB*", "method": "Plane-wave PAW DFT at 0 K, with no applied field and no zero-point energy, in the DFT code, whose builds are named with the runs below. The main method is r²SCAN+rVV10, on whose forces the structures were relaxed. The periodic cell has 216 sites and two walls, and is 24 Å long. It holds one random arrangement (number 1), with the guests spread evenly over the planes, and its lattice is the single domain's, relaxed in the host's shape. The wall's energy is the mean of four walls, from two cells in which the domains have changed places, so that the alloy's local preference for either domain cancels. One wall was then put at four places, 2.7 Å apart, which climbing elastic bands join, with the wall held flat, so that all the rows of atoms in one plane reverse together. A wall that moves row by row meets lower barriers. The learned potential PET-MAD proposed starts and steps. It relaxed 6 shaken copies of each single domain, 11 of each place of the wall and several starting paths for each band, and DFT tried the lowest. A copy of a single domain in which a row had reversed wasn't counted, though in a rich alloy one can be lower. The values in r²SCAN, PBEsol, LDA and HSE06 are single points on the main method's structures, stretched as each one's lattice of the pure host is, which tend to agree better than separate relaxations would. In a rich alloy the pure host's stretch leaves the other methods under stress. The DFT code's energies are on a shifted 2×2×1 k-mesh, at a cutoff of 540 eV (510 in HSE06). Its search for lower electronic states was on for each of those points, which were closed shells, without spin.", "numerical_checks": "One arrangement in a small cell is only a sample. Along one series of AlScN the wall's energy strayed from a smooth trend by up to about 20%. Barriers hold only for the cell that is named, since in AlN eight lone defects' effects on one changed by 100% of their mean size, on average, in a cell of twice the area.", "series": ["The 180° wall on (10-10), the zigzag inversion boundary IDB*, in AlN alloyed with Ca and Si in the ratio 1:1, in arrangement 1, changing the share of its Al that is replaced", "The 180° wall on (10-10), the zigzag inversion boundary IDB*, in AlN with about 17% of its Al replaced, in arrangement 1, changing the guests"], "lab_check": "No measured barrier or binding energy was found, nor any directly measured wall energy, so those are unchecked. The main method met five of six marks on walls' structure and gap, which were set beforehand. At GaN's (10-10) wall one domain's Ga layers lie 7.5 pm along c from the other's N layers, against a measured 8 ± 1 (7% less), and the wall expands by 4.7 pm, against 0 ± 4, which is the miss (1.7% of the planes' spacing; Labat et al., doi:10.1021/acsnano.5b03857). That plane is lower than (11-20), as is seen. The gap there is unchanged within 0.4%, where luminescence suggests a fall of 0.55% (arXiv:1607.04036). That met its mark only barely, so small changes of a gap shouldn't be trusted. In GaN with 31% Sc, the steps between facing columns are 2% larger for the metals, and 15% smaller for N, than those imaged in a film that its authors modelled at that share (arXiv:2312.08645).", "wall_energy_mJ_per_m2": {"r²SCAN+rVV10": 244, "r²SCAN": 232, "PBEsol": 235, "LDA": 248, "HSE06": 233}, "mean_barrier_of_the_three_steps_in_both_directions_mJ_per_m2": {"r²SCAN+rVV10": 545, "r²SCAN": 545, "PBEsol": 498, "LDA": 515, "HSE06": 543}, "agreement": "The methods agree on the sign of the wall's energy, and span 6% of the largest value. The methods agree on the sign of the mean barrier to one step of the wall, and span 9% of the largest value.", "frame": "The wall lies in the xy plane, with the domain A above it and B below, and a step moves it upwards, so that B grows. From the non-polar parent, A's cations are shifted against its anions towards +x, and B's towards −x, and at a 90° wall both towards +z as well. A row is a line of atoms along x.", "steps": [{"band": 1, "cations_in_the_rows_that_reverse": {"Al": 10, "Ca": 1, "Si": 1}, "barrier_upwards_and_downwards_eV": {"r²SCAN+rVV10": [3.772, 3.647], "r²SCAN": [3.783, 3.669], "PBEsol": [3.446, 3.329], "LDA": [3.519, 3.389], "HSE06": [3.747, 3.645]}}, {"band": 2, "cations_in_the_rows_that_reverse": {"Al": 10, "Ca": 1, "Si": 1}, "barrier_upwards_and_downwards_eV": {"r²SCAN+rVV10": [2.694, 2.891], "r²SCAN": [2.707, 2.885], "PBEsol": [2.495, 2.681], "LDA": [2.532, 2.74], "HSE06": [2.701, 2.875]}}, {"band": 3, "cations_in_the_rows_that_reverse": {"Al": 10, "Ca": 1, "Si": 1}, "barrier_upwards_and_downwards_eV": {"r²SCAN+rVV10": [2.991, 3.352], "r²SCAN": [2.995, 3.357], "PBEsol": [2.751, 3.06], "LDA": [2.8, 3.111], "HSE06": [2.978, 3.323]}}], "in_r²SCAN+rVV10": {"lattice_Å": {"a": 3.14, "c": 5.033}, "shift_between_the_domains_as_a_share_of_the_pure_host's": 1.013, "wall's_area_in_the_cell_Å2": 94.8, "pure_host's_wall_energy_mJ_per_m2": 257, "bonds_and_charges": {"about": "An ion's neighbours are the counter-ions within 1.27 times the mean of its three shortest bonds.", "in_a_single_domain": {"Al": {"ions_by_number_of_neighbours": {"4": 89, "5": 1}, "shortest_mean_longest_bond_Å": [1.782, 1.902, 2.396], "least_and_most_Bader_charge": [2.49, 2.5]}, "N": {"least_and_most_Bader_charge": [-2.51, -2.26]}, "Ca": {"ions_by_number_of_neighbours": {"4": 9}, "shortest_mean_longest_bond_Å": [2.142, 2.223, 2.314], "least_and_most_Bader_charge": [1.41, 1.43]}, "Si": {"ions_by_number_of_neighbours": {"4": 9}, "shortest_mean_longest_bond_Å": [1.703, 1.79, 1.857], "least_and_most_Bader_charge": [3.11, 3.15]}}, "within_2.9_Å_of_the_walls": {"Al": {"ions_by_number_of_neighbours": {"4": 40}, "shortest_mean_longest_bond_Å": [1.795, 1.893, 2.015], "least_and_most_Bader_charge": [2.49, 2.51]}, "N": {"least_and_most_Bader_charge": [-2.51, -2.4]}, "Ca": {"ions_by_number_of_neighbours": {"4": 3, "5": 1}, "shortest_mean_longest_bond_Å": [2.16, 2.252, 2.735], "least_and_most_Bader_charge": [1.41, 1.44]}, "Si": {"ions_by_number_of_neighbours": {"4": 4}, "shortest_mean_longest_bond_Å": [1.726, 1.789, 1.867], "least_and_most_Bader_charge": [3.12, 3.15]}}}}, "gap_on_the_k-mesh,_which_misses_Γ,_in_a_single_domain_and_with_the_walls_eV": {"r²SCAN+rVV10": [4.12, 3.99], "HSE06": [4.95, 4.82]}, "structure_in_r²SCAN+rVV10": {"about": "The atoms within 2.9 Å of the plane where the domains were joined, in Å.", "cell": [[10.067, 0.0, 0.0], [0.0, 9.421, 0.0], [0.076, 1.504, 24.529]], "atoms": ["Al -0.398 6.249 -1.787", "N 2.697 6.285 -1.984", "Al -0.413 -0.013 -1.806", "N 2.369 -0.008 -1.811", "Al -0.414 3.172 -1.816", "N 2.730 3.194 -1.820", "Al 4.677 6.212 -1.801", "N 7.779 6.321 -1.772", "Ca 4.620 0.020 -1.736", "N 7.697 -0.129 -1.733", "Al 4.641 3.167 -1.770", "N 7.763 3.196 -1.850", "Al 1.985 7.813 -1.058", "N 0.076 7.818 -0.967", "Al 1.997 1.625 -1.036", "N 0.032 1.590 -0.963", "Al 2.154 4.721 -0.935", "N 0.219 4.715 -0.921", "Si 7.188 7.771 -0.941", "N 5.477 7.583 -0.811", "Al 7.220 1.611 -0.923", "N 5.386 1.828 -0.784", "Al 7.112 4.723 -0.935", "N 5.209 4.709 -0.853", "Al 0.326 7.805 0.903", "N 2.169 7.597 0.716", "Al 0.296 1.617 0.919", "N 2.139 1.785 0.747", "Al 0.370 4.686 0.965", "N 2.288 4.716 0.965", "Al 5.444 7.789 1.021", "N 7.454 7.747 0.906", "Al 5.483 1.617 1.020", "N 7.431 1.581 0.969", "Al 5.301 4.710 1.017", "N 7.298 4.823 1.037", "Ca 2.806 9.414 1.808", "N -0.184 9.389 1.826", "Al 2.854 3.100 1.766", "N -0.284 3.173 1.820", "Al 2.843 6.302 1.776", "N -0.379 6.255 1.806", "Al 7.969 9.425 1.801", "N 5.098 9.397 1.831", "Al 7.934 3.149 1.836", "N 4.796 3.141 1.902", "Si 7.947 6.280 1.796", "N 4.776 6.284 1.894"]}, "run_times": ["r²SCAN+rVV10 relaxation of the unit cell, with starts or steps proposed by the learned potential PET-MAD, and its Berry phases (4 atoms): 26 s on 8 vCPUs (AMD EPYC).", "r²SCAN+rVV10 relaxations and elastic bands of a clean wall in the DFT code, with starts or steps proposed by the learned potential PET-MAD (36 atoms): 259 s on 8 vCPUs (AMD EPYC).", "r²SCAN+rVV10 single points, with a search for lower electronic states (36 atoms): 39 s on 8 vCPUs (AMD EPYC).", "r²SCAN+rVV10 relaxations of the alloy's two single domains, in the DFT code, with starts or steps proposed by the learned potential PET-MAD (216 atoms): 393 s on 16 vCPUs (AMD EPYC 9755).", "r²SCAN+rVV10 relaxations of the alloy with the wall at one place, in the DFT code, with starts or steps proposed by the learned potential PET-MAD, 5 runs (216 atoms): 209 to 271 s each on 16 vCPUs (AMD EPYC, Intel Xeon).", "r²SCAN+rVV10 elastic bands of one step of the wall, in the DFT code, with starts or steps proposed by the learned potential PET-MAD, 3 runs (216 atoms): 1,518 to 3,451 s each on 16 vCPUs (Intel Xeon).", "r²SCAN+rVV10 single points, with a search for lower electronic states (216 atoms): 556 s on 16 vCPUs (AMD EPYC).", "r²SCAN relaxation of the unit cell, with starts or steps proposed by the learned potential PET-MAD, and its Berry phases (4 atoms): 22 s on 8 vCPUs (AMD EPYC).", "r²SCAN single points, with a search for lower electronic states (216 atoms): 452 s on 16 vCPUs (AMD EPYC).", "PBEsol relaxation of the unit cell, with starts or steps proposed by the learned potential PET-MAD, and its Berry phases (4 atoms): 20 s on 8 vCPUs (AMD EPYC).", "PBEsol single points, with a search for lower electronic states (216 atoms): 657 s on 16 vCPUs (Intel Xeon).", "LDA relaxation of the unit cell, with starts or steps proposed by the learned potential PET-MAD, and its Berry phases (4 atoms): 17 s on 8 vCPUs (AMD EPYC).", "LDA single points, with a search for lower electronic states (216 atoms): 299 s on 16 vCPUs (AMD EPYC).", "HSE06 relaxation of the unit cell, with starts or steps proposed by the learned potential PET-MAD (4 atoms): 19 s on 8 vCPUs (AMD EPYC).", "HSE06 single points, with a search for lower electronic states (216 atoms): 8,288 s on 16 vCPUs (Intel Xeon)."]}